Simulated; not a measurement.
{"formula": "MnCuP", "space_group": "Pnma", "property": "plasma frequency and Fermi velocity", "method": {"name": "r²SCAN", "program": "The DFT code and BoltzTraP2 26.3.1", "known_error": "In our tests on 28 metals, its plasma frequencies missed the measured ones by 13% in the median and were mostly too high, most of all in the magnets Fe and FeSn, at 1.7 and 2.6 times the measured."}, "notes": ["These are the figures of the magnetic order that is given, and can change much with that order.", "The remaining notes are on the crystal's structure and ground state.", "r²SCAN can give a metal moments that are too large, or that the real one lacks, and can choose the wrong order.", "r²SCAN's large moments on Mn made several metals' volumes over 5% too large in our tests."], "caution": "Some of these results are doubtful; see the notes after them.", "values": {"plasma_frequency_eV": null, "rms_fermi_velocity_1e5_m_per_s": null, "resistivity_times_mean_free_path_1e-16_ohm_m2": null}, "structure": {"cell": {"a": 6.244, "b": 3.691, "c": 7.007}, "sites": [["Mn", "4c", 0.0376, 0.25, 0.1705], ["Cu", "4c", 0.1268, 0.25, 0.5608], ["P", "4c", 0.246, 0.25, 0.8754]], "relaxed_in": "r²SCAN", "starting_structure": "a calculated one from the Materials Project"}, "ground_state": {"method": "r²SCAN", "program": "dft", "energy_above_hull_meV_per_atom": 7, "magnetic_order": "antiferromagnetic"}, "notes_on_the_results": {"notes": ["BoltzTraP2 interpolated the bands from 1456 irreducible k-points. The sums over the Fermi surface are at 300 K, without spin–orbit coupling. The plasma frequency is Drude's, unscreened. All electrons are taken to have one mean free path λ, which isn't calculated. Correlations that make electrons heavier are left out. The figures below failed a check, so they are only a guide, and aren't given as values.", "The plasma frequency is 0.47 eV along b, 0.37 along c and 0.16 along a, with a root mean square of 0.36. The root-mean-square velocity is 2.33 × 10⁵ m/s.", "The resistivity times λ is 595 × 10⁻¹⁶ Ω m² along b, 994 along c and 3100 along a, with a harmonic mean of 997. A product of over 999 isn't given as a value, since it is only rough, and the k-mesh's noise can make it far too low.", "With under 0.02 states per eV and atom at the Fermi level the sums are unsure, since the k-meshes may miss or misjudge such small pockets of carriers. The valence and conduction bands overlap by next to nothing, if at all, so the number of carriers depends strongly on the temperature.", "A plasma frequency under 0.2 eV may be mostly the k-mesh's noise.", "The remaining notes are on the crystal's structure and ground state.", "The ground state's bands, in r²SCAN, touch or overlap only slightly, and that functional can close a real gap."]}, "run_times": {"this_property": ["r²SCAN single point with band energies, 10 runs (12 atoms, 540 k-points, spin-polarised): from 30 s (bands at 90 k-points) to 63 s (bands at 485 k-points) on 16 vCPUs (AMD EPYC), summing to 7.9 min.", "BoltzTraP2, band interpolation and Boltzmann transport, 4 runs (12 atoms): from 3 s (10 bands, 90 irreducible k-points) to 13 s (10 bands, 1,456 irreducible k-points) on 4 vCPUs (AMD EPYC), summing to 23 s.", "Together these used 2.1 vCPU-hours."]}}